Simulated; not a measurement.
{"material": "YZn on H-terminated diamond(110)", "family": "contacts to diamond", "design": {"semiconductor": "diamond", "face": "(110)", "contact": "YZn", "termination": "H"}, "name": "YZn on H-terminated diamond(110)", "semiconductor": "diamond", "semiconductor_face": "(110)", "contact": "YZn", "contact_structure": "relaxed from COD 1541248", "contact_space_group": "Pm-3m", "spin": "none, so any magnetic order is left out", "terminating_element": "H", "segregated_element": null, "method": "Periodic cells of alternating semiconductor and contact, each with two interfaces and its own orientation of the contact, which takes the strain. The learned potential PET-MAD chose each cell's endings and arrangement. Our DFT code then relaxed all but the semiconductor's middle in r²SCAN (PAW, 480 eV). A barrier joins r²SCAN's Fermi level to the bulk's HSE06 band edges through the electrostatic potential in that middle, with spin–orbit coupling in the valence edge. It and the interface energy are means of the cell's two interfaces. The interface energy is against the bulk semiconductor and the strained contact, whose strain energy is the learned potential's, at the chemical potentials given, which are in the middle of any range that is left free, and against the pure element for any added atoms. That with no reservoir has each cell at the potentials that favour it least, of those that the two crystals allow. A relaxation has settled once its forces are under 0.12 eV/Å and the next step promises under 0.03 eV, or once they are under 0.35 eV/Å and two steps have gained under 0.03 eV.", "check_against_measurements": {"summary": "This method failed its comparison with measurements on such contacts. Against published hole barriers of 38 contacts on bare or terminated diamond, it was 0.62 eV off (root mean square), and 0.31 eV too high on average. The difference between two contacts or terminations was 0.66 eV off, which ties with the 0.67 eV of predicting none. Compounds and interface energies are unchecked. That comparison came before terminated faces were made to keep their order, and a rerun of most of those cases was no better. The calculated gap is 5.30 eV, against a measured 5.47 (as quoted by Baumann and Nemanich, Journal of Applied Physics 83, 2072, 1998). So these values are this method's, and aren't known to be a real contact's.", "properties": {}}, "notes": ["every interface is clean and at 0 K; the search lets the outer 3 to 4 Å of each crystal mix, which for a reactive metal can take up most or all of the contact, as that may be only 11 Å thick", "the search is short and can miss the lowest arrangement, and the barriers have no image lowering or band bending", "the k-mesh is shifted to leave out the zone's centre, so states at a band's very edge aren't sampled; a negative barrier means that the Fermi level lies in the band, and its size is rough", "VASP supplied the band edges' small steps from the k-mesh to the true extrema, and the spin–orbit shift", "each face has one terminating atom for each of its outer atoms, and the search favoured arrangements that keep that layer on it under the contact"], "electron_barrier_eV": 4.59, "hole_barrier_eV": 0.7, "hse06_band_gap_eV": 5.3, "interface_energy_J_per_m2": 0.25, "interface_energy_with_no_reservoir_J_per_m2": 0.25, "values_are": "means over the cells", "cells_without_a_result": 0, "barrier_standard_error_eV": 0.1, "barrier_standard_error_is": "from the 0.14 eV by which such a contact's cells usually scatter", "chemical_potentials_against_the_elements_eV": {"C": 0.0, "Y": -0.41, "Zn": -0.41}, "cells": [{"contact_face": "(110)", "contact_strains_percent": [-0.1, -0.1], "area_angstrom2": 35.9, "formula": "C120H16Y12Zn12", "electron_barrier_eV": 4.56, "hole_barrier_eV": 0.74, "interface_energy_J_per_m2": 0.25, "k_mesh": [6, 6, 1], "largest_force_eV_per_angstrom": 0.284, "relaxation_settled": true, "thickest_mixed_layer_angstrom": 0.0, "contact_atoms": 24, "contact_atoms_over_3.6_angstrom_from_the_semiconductors": 24, "structure_from_the_learned_potential": {"lattice_angstrom": [[5.035, 3.561, 0.0], [-5.035, 3.561, 0.0], [-1.281, -1.413, 37.799]], "species": ["Y", "Y", "Zn", "Zn", "Zn", "Zn", "Y", "Y", "H", "H", "H", "H", "H", "H", "H", "H", "C", "C", "C", "C", "C", "C", "C", "C", "C", "C", "C", "C", "C", "C", "C", "C", "C", "C", "C", "C", "C", "C", "C", "C", "C", "C", "C", "C", "C", "C", "C", "C", "C", "C", "C", "C", "C", "C", "C", "C", "C", "C", "C", "C", "C", "C", "C", "C", "C", "C", "C", "C", "C", "C", "C", "C", "C", "C", "C", "C", "C", "C", "C", "C", "C", "C", "C", "C", "C", "C", "C", "C", "C", "C", "C", "C", "C", "C", "C", "C", "C", "C", "C", "C", "C", "C", "C", "C", "C", "C", "C", "C", "C", "C", "C", "C", "C", "C", "C", "C", "C", "C", "C", "C", "C", "C", "C", "C", "C", "C", "C", "C", "C", "C", "C", "C", "C", "C", "C", "C", "H", "H", "H", "H", "H", "H", "H", "H", "Y", "Y", "Zn", "Zn", "Zn", "Zn", "Y", "Y", "Y", "Zn", "Y", "Zn", "Y", "Zn", "Y", "Zn"], "cartesian_positions_angstrom": [[0.007, 1.168, -14.51], [0.007, 4.728, -14.509], [2.527, 2.953, -14.41], [-2.508, 2.953, -14.41], [0.008, 2.951, -12.081], [0.008, 6.514, -12.081], [-2.51, 4.739, -11.945], [2.525, 4.739, -11.945], [1.241, 1.465, -9.076], [-2.521, 2.987, -9.068], [1.241, 5.026, -9.075], [-1.249, 5.026, -9.076], [-1.242, 1.466, -9.072], [2.514, 2.982, -9.062], [0.0, 2.995, -9.066], [-0.004, 6.552, -9.07], [-3.783, 4.435, -8.146], [-2.524, 3.587, -8.144], [3.774, 4.43, -8.146], [2.512, 3.584, -8.139], [1.253, 4.432, -8.148], [-1.263, 4.434, -8.147], [-0.005, 3.582, -8.143], [-0.003, 0.02, -8.148], [1.254, 5.343, -6.919], [2.515, 2.666, -6.916], [-2.522, 2.666, -6.921], [1.255, 1.786, -6.918], [-1.265, 1.783, -6.918], [-1.262, 5.345, -6.918], [-0.003, 6.228, -6.918], [-0.006, 2.664, -6.919], [1.255, 4.451, -5.659], [2.515, 3.563, -5.66], [-2.52, 3.561, -5.662], [-1.26, 4.453, -5.659], [-3.779, 4.452, -5.659], [3.775, 4.45, -5.66], [-0.001, -0.001, -5.659], [-0.002, 3.559, -5.662], [-2.52, 2.671, -4.405], [-0.004, 6.232, -4.402], [1.255, 5.344, -4.403], [1.258, 1.784, -4.403], [2.515, 2.675, -4.404], [-0.002, 2.671, -4.404], [-1.263, 5.344, -4.402], [-1.261, 1.782, -4.403], [-2.518, 3.561, -3.147], [1.259, 4.451, -3.147], [0.0, 0.0, -3.147], [-1.259, 4.451, -3.147], [0.0, 3.561, -3.147], [-1.259, 0.89, -3.147], [2.518, 3.561, -3.147], [1.259, 0.89, -3.147], [-1.259, 5.341, -1.888], [-2.518, 2.67, -1.888], [1.259, 1.78, -1.888], [0.0, 6.231, -1.888], [1.259, 5.341, -1.888], [0.0, 2.67, -1.888], [-1.259, 1.78, -1.888], [2.518, 2.67, -1.888], [0.0, 0.0, -0.629], [-1.259, 4.451, -0.629], [2.518, 3.561, -0.629], [1.259, 0.89, -0.629], [-2.518, 3.561, -0.629], [1.259, 4.451, -0.629], [0.0, 3.561, -0.629], [-1.259, 0.89, -0.629], [1.259, 1.78, 0.629], [0.0, 6.231, 0.629], [-1.259, 1.78, 0.629], [2.518, 2.67, 0.629], [-1.259, 5.341, 0.629], [-2.518, 2.67, 0.629], [1.259, 5.341, 0.629], [0.0, 2.67, 0.629], [2.518, 3.561, 1.888], [1.259, 0.89, 1.888], [0.0, 3.561, 1.888], [-1.259, 0.89, 1.888], [0.0, 0.0, 1.888], [-1.259, 4.451, 1.888], [-2.518, 3.561, 1.888], [1.259, 4.451, 1.888], [-1.259, 1.78, 3.147], [2.518, 2.67, 3.147], [1.259, 5.341, 3.147], [0.0, 2.67, 3.147], [1.259, 1.78, 3.147], [0.0, 6.231, 3.147], [-1.259, 5.341, 3.147], [-2.518, 2.67, 3.147], [0.001, -0.0, 4.405], [-3.775, 4.452, 4.406], [-2.516, 3.56, 4.405], [1.257, 4.45, 4.402], [3.777, 4.451, 4.404], [2.517, 3.561, 4.404], [-1.258, 4.451, 4.403], [-0.0, 3.559, 4.403], [0.0, 6.229, 5.662], [1.26, 1.783, 5.663], [-1.258, 1.78, 5.662], [1.262, 5.34, 5.659], [2.521, 2.67, 5.661], [-2.516, 2.671, 5.662], [-1.258, 5.338, 5.662], [-0.0, 2.672, 5.661], [-1.257, 0.887, 6.917], [2.518, 3.558, 6.92], [1.262, 4.452, 6.917], [-5.031, 3.559, 6.921], [-3.773, 4.451, 6.918], [-2.514, 3.56, 6.921], [-1.254, 4.448, 6.918], [0.005, 3.56, 6.919], [-1.253, 5.343, 8.176], [0.006, 6.225, 8.181], [1.265, 5.342, 8.176], [-2.512, 2.665, 8.179], [1.262, 1.783, 8.177], [-1.255, 1.781, 8.178], [2.523, 2.663, 8.18], [0.003, 2.664, 8.176], [-1.255, 4.431, 9.403], [0.005, 0.02, 9.408], [3.78, 4.427, 9.404], [-2.513, 3.58, 9.407], [-3.771, 4.433, 9.405], [1.264, 4.43, 9.404], [2.522, 3.577, 9.408], [0.004, 3.578, 9.405], [-1.254, 5.033, 10.327], [1.271, 1.463, 10.326], [1.262, 5.02, 10.325], [0.018, 6.545, 10.334], [-1.253, 1.462, 10.331], [-2.522, 2.982, 10.333], [0.012, 2.98, 10.33], [2.51, 2.981, 10.335], [-1.263, 3.309, 13.19], [3.772, 3.309, 13.19], [1.253, 1.531, 13.345], [1.253, 5.094, 13.345], [-1.265, 1.535, 15.651], [-1.265, 5.095, 15.651], [1.25, 3.312, 15.766], [-3.786, 3.312, 15.766], [-1.272, 3.316, 18.256], [1.246, 1.537, 18.288], [3.763, 3.316, 18.256], [1.246, 5.098, 18.288], [-3.79, 3.319, 20.794], [-1.272, 1.539, 20.765], [1.245, 3.319, 20.794], [-1.272, 5.099, 20.765]]}, "structure_relaxed_in_r2scan": {"lattice_angstrom": [[5.035, 3.561, 0.0], [-5.035, 3.561, 0.0], [-1.283, -1.38, 37.798]], "species": ["Y", "Y", "Zn", "Zn", "Zn", "Zn", "Y", "Y", "H", "H", "H", "H", "H", "H", "H", "H", "C", "C", "C", "C", "C", "C", "C", "C", "C", "C", "C", "C", "C", "C", "C", "C", "C", "C", "C", "C", "C", "C", "C", "C", "C", "C", "C", "C", "C", "C", "C", "C", "C", "C", "C", "C", "C", "C", "C", "C", "C", "C", "C", "C", "C", "C", "C", "C", "C", "C", "C", "C", "C", "C", "C", "C", "C", "C", "C", "C", "C", "C", "C", "C", "C", "C", "C", "C", "C", "C", "C", "C", "C", "C", "C", "C", "C", "C", "C", "C", "C", "C", "C", "C", "C", "C", "C", "C", "C", "C", "C", "C", "C", "C", "C", "C", "C", "C", "C", "C", "C", "C", "C", "C", "C", "C", "C", "C", "C", "C", "C", "C", "C", "C", "C", "C", "C", "C", "C", "C", "H", "H", "H", "H", "H", "H", "H", "H", "Y", "Y", "Zn", "Zn", "Zn", "Zn", "Y", "Y", "Y", "Zn", "Y", "Zn", "Y", "Zn", "Y", "Zn"], "cartesian_positions_angstrom": [[0.008, 1.144, -14.551], [0.008, 4.705, -14.551], [2.526, 2.921, -14.438], [-2.51, 2.922, -14.437], [0.006, 2.914, -12.046], [0.005, 6.476, -12.045], [-2.513, 4.691, -11.997], [2.522, 4.691, -11.997], [1.238, 1.471, -9.074], [-2.519, 2.997, -9.081], [1.244, 5.034, -9.08], [-1.243, 5.034, -9.077], [-1.25, 1.476, -9.085], [2.517, 2.996, -9.081], [0.002, 2.99, -9.081], [-0.01, 6.554, -9.079], [-3.784, 4.435, -8.153], [-2.519, 3.59, -8.157], [3.773, 4.442, -8.163], [2.517, 3.585, -8.155], [1.257, 4.437, -8.158], [-1.256, 4.438, -8.155], [-0.0, 3.579, -8.159], [-0.009, 0.02, -8.156], [1.256, 5.349, -6.927], [2.514, 2.675, -6.924], [-2.52, 2.673, -6.93], [1.255, 1.79, -6.924], [-1.262, 1.787, -6.927], [-1.263, 5.351, -6.925], [-0.003, 6.232, -6.925], [-0.004, 2.672, -6.927], [1.255, 4.454, -5.667], [2.516, 3.565, -5.661], [-2.517, 3.563, -5.666], [-1.258, 4.456, -5.663], [-3.776, 4.454, -5.664], [3.778, 4.453, -5.666], [0.002, 0.002, -5.663], [-0.002, 3.561, -5.664], [-2.519, 2.674, -4.407], [0.002, 6.233, -4.407], [1.26, 5.341, -4.407], [1.255, 1.784, -4.405], [2.516, 2.672, -4.406], [-0.006, 2.672, -4.406], [-1.258, 5.345, -4.404], [-1.263, 1.78, -4.406], [-2.518, 3.561, -3.147], [1.259, 4.451, -3.147], [0.0, 0.0, -3.147], [-1.259, 4.451, -3.147], [0.0, 3.561, -3.147], [-1.259, 0.89, -3.147], [2.518, 3.561, -3.147], [1.259, 0.89, -3.147], [-1.259, 5.341, -1.888], [-2.518, 2.67, -1.888], [1.259, 1.78, -1.888], [0.0, 6.231, -1.888], [1.259, 5.341, -1.888], [0.0, 2.67, -1.888], [-1.259, 1.78, -1.888], [2.518, 2.67, -1.888], [0.0, 0.0, -0.629], [-1.259, 4.451, -0.629], [2.518, 3.561, -0.629], [1.259, 0.89, -0.629], [-2.518, 3.561, -0.629], [1.259, 4.451, -0.629], [0.0, 3.561, -0.629], [-1.259, 0.89, -0.629], [1.259, 1.78, 0.629], [0.0, 6.231, 0.629], [-1.259, 1.78, 0.629], [2.518, 2.67, 0.629], [-1.259, 5.341, 0.629], [-2.518, 2.67, 0.629], [1.259, 5.341, 0.629], [0.0, 2.67, 0.629], [2.518, 3.561, 1.888], [1.259, 0.89, 1.888], [0.0, 3.561, 1.888], [-1.259, 0.89, 1.888], [0.0, 0.0, 1.888], [-1.259, 4.451, 1.888], [-2.518, 3.561, 1.888], [1.259, 4.451, 1.888], [-1.259, 1.78, 3.147], [2.518, 2.67, 3.147], [1.259, 5.341, 3.147], [0.0, 2.67, 3.147], [1.259, 1.78, 3.147], [0.0, 6.231, 3.147], [-1.259, 5.341, 3.147], [-2.518, 2.67, 3.147], [0.004, -0.0, 4.407], [-3.772, 4.45, 4.405], [-2.514, 3.558, 4.407], [1.263, 4.448, 4.404], [3.78, 4.45, 4.406], [2.522, 3.559, 4.406], [-1.256, 4.449, 4.406], [0.003, 3.559, 4.408], [0.005, 6.227, 5.662], [1.264, 1.775, 5.665], [-1.254, 1.776, 5.667], [1.264, 5.336, 5.662], [2.523, 2.667, 5.662], [-2.512, 2.667, 5.665], [-1.254, 5.337, 5.666], [0.005, 2.667, 5.665], [-1.254, 0.885, 6.924], [2.524, 3.552, 6.923], [1.269, 4.45, 6.922], [-5.03, 3.555, 6.92], [-3.773, 4.449, 6.925], [-2.514, 3.558, 6.922], [-1.251, 4.443, 6.921], [0.011, 3.556, 6.923], [-1.253, 5.337, 8.182], [0.004, 6.224, 8.182], [1.263, 5.341, 8.184], [-2.512, 2.66, 8.181], [1.27, 1.779, 8.187], [-1.251, 1.779, 8.184], [2.526, 2.664, 8.188], [0.01, 2.661, 8.184], [-1.25, 4.423, 9.41], [0.009, 0.014, 9.413], [3.785, 4.427, 9.413], [-2.511, 3.573, 9.412], [-3.768, 4.428, 9.415], [1.266, 4.433, 9.414], [2.523, 3.578, 9.417], [0.013, 3.575, 9.412], [-1.246, 5.015, 10.334], [1.265, 1.452, 10.339], [1.264, 5.015, 10.339], [0.024, 6.54, 10.334], [-1.249, 1.458, 10.336], [-2.526, 2.978, 10.334], [0.024, 2.98, 10.333], [2.508, 2.981, 10.337], [-1.286, 3.338, 13.252], [3.752, 3.338, 13.254], [1.234, 1.556, 13.295], [1.234, 5.115, 13.295], [-1.277, 1.548, 15.693], [-1.277, 5.108, 15.693], [1.239, 3.326, 15.804], [-3.796, 3.326, 15.804], [-1.276, 3.326, 18.231], [1.242, 1.544, 18.266], [3.759, 3.327, 18.23], [1.242, 5.105, 18.266], [-3.793, 3.32, 20.821], [-1.275, 1.542, 20.785], [1.242, 3.32, 20.821], [-1.275, 5.103, 20.785]]}}, {"contact_face": "(110)", "contact_strains_percent": [-0.1, -0.1], "area_angstrom2": 53.8, "formula": "C156H24Y18Zn18", "electron_barrier_eV": 4.63, "hole_barrier_eV": 0.67, "interface_energy_J_per_m2": 0.25, "k_mesh": [4, 4, 1], "largest_force_eV_per_angstrom": 0.243, "relaxation_settled": true, "thickest_mixed_layer_angstrom": 0.0, "contact_atoms": 36, "contact_atoms_over_3.6_angstrom_from_the_semiconductors": 36, "structure_from_the_learned_potential": {"lattice_angstrom": [[5.035, 3.561, 0.0], [-5.035, 7.121, 0.0], [-2.358, 3.271, 35.35]], "species": ["Y", "Y", "Y", "Zn", "Zn", "Zn", "Zn", "Zn", "Zn", "Y", "Y", "Y", "H", "H", "H", "H", "H", "H", "H", "H", "H", "H", "H", "H", "C", "C", "C", "C", "C", "C", "C", "C", "C", "C", "C", "C", "C", "C", "C", "C", "C", "C", "C", "C", "C", "C", "C", "C", "C", "C", "C", "C", "C", "C", "C", "C", "C", "C", "C", "C", "C", "C", "C", "C", "C", "C", "C", "C", "C", "C", "C", "C", "C", "C", "C", "C", "C", "C", "C", "C", "C", "C", "C", "C", "C", "C", "C", "C", "C", "C", "C", "C", "C", "C", "C", "C", "C", "C", "C", "C", "C", "C", "C", "C", "C", "C", "C", "C", "C", "C", "C", "C", "C", "C", "C", "C", "C", "C", "C", "C", "C", "C", "C", "C", "C", "C", "C", "C", "C", "C", "C", "C", "C", "C", "C", "C", "C", "C", "C", "C", "C", "C", "C", "C", "C", "C", "C", "C", "C", "C", "C", "C", "C", "C", "C", "C", "C", "C", "C", "C", "C", "C", "C", "C", "C", "C", "C", "C", "C", "C", "C", "C", "C", "C", "C", "C", "C", "C", "C", "C", "H", "H", "H", "H", "H", "H", "H", "H", "H", "H", "H", "H", "Y", "Y", "Y", "Zn", "Zn", "Zn", "Zn", "Zn", "Zn", "Y", "Y", "Y", "Zn", "Zn", "Zn", "Y", "Y", "Y", "Zn", "Zn", "Zn", "Y", "Y", "Y"], "cartesian_positions_angstrom": [[-2.484, 4.954, -14.517], [-0.813, 9.708, -14.511], [0.877, 3.77, -14.5], [3.397, 5.555, -14.4], [0.034, 6.739, -14.404], [-3.327, 7.923, -14.4], [0.87, 9.124, -12.113], [-0.794, 4.394, -12.1], [2.542, 3.171, -12.067], [1.718, 6.161, -11.925], [-1.649, 7.339, -11.944], [0.018, 1.399, -11.915], [1.255, 8.586, -9.068], [1.26, 5.011, -9.075], [-0.0, 2.992, -9.076], [0.006, 6.544, -9.079], [-1.25, 8.594, -9.066], [-1.254, 5.021, -9.066], [0.006, 10.11, -9.076], [-2.516, 6.538, -9.069], [2.515, 2.989, -9.072], [2.536, 6.543, -9.067], [1.285, 1.483, -9.06], [3.774, 5.02, -9.07], [1.26, 7.992, -8.148], [-1.252, 7.988, -8.145], [-2.512, 7.142, -8.147], [0.001, 3.577, -8.148], [1.262, 4.422, -8.146], [0.006, 0.017, -8.15], [-1.256, 4.43, -8.145], [-3.771, 7.992, -8.144], [0.006, 7.137, -8.151], [2.522, 3.575, -8.148], [-2.516, 3.581, -8.142], [3.782, 4.426, -8.143], [-3.775, 5.346, -6.917], [-1.255, 8.905, -6.919], [-1.258, 5.345, -6.918], [1.259, 5.341, -6.921], [0.0, 2.665, -6.92], [-1.259, 1.782, -6.919], [-2.517, 6.228, -6.919], [2.518, 6.225, -6.918], [0.002, 9.788, -6.919], [1.261, 1.785, -6.917], [0.002, 6.227, -6.922], [2.521, 2.666, -6.917], [-1.26, 8.009, -5.661], [-1.259, 4.451, -5.66], [-3.775, 8.01, -5.661], [1.261, 4.447, -5.661], [-2.517, 3.56, -5.663], [1.261, 8.009, -5.662], [-2.518, 7.119, -5.66], [-5.032, 7.119, -5.66], [3.78, 4.449, -5.66], [-0.0, 3.559, -5.662], [2.522, 3.559, -5.661], [0.002, 7.122, -5.664], [-3.778, 5.34, -4.407], [1.259, 1.779, -4.405], [2.516, 2.67, -4.404], [2.522, 6.232, -4.406], [-1.257, 5.343, -4.404], [0.004, 6.231, -4.406], [-1.26, 8.903, -4.405], [1.263, 5.341, -4.406], [-2.519, 6.228, -4.404], [0.001, 2.67, -4.404], [-1.257, 1.779, -4.404], [0.0, 9.79, -4.403], [-2.518, 7.121, -3.147], [1.259, 8.011, -3.147], [2.518, 3.561, -3.147], [-3.777, 8.011, -3.147], [0.0, 3.561, -3.147], [3.777, 4.451, -3.147], [0.0, 7.121, -3.147], [-1.259, 4.451, -3.147], [0.0, 0.0, -3.147], [-1.259, 8.011, -3.147], [-2.518, 3.561, -3.147], [1.259, 4.451, -3.147], [-1.259, 8.902, -1.888], [-2.518, 6.231, -1.888], [3.777, 5.341, -1.888], [2.518, 2.67, -1.888], [1.259, 5.341, -1.888], [0.0, 2.67, -1.888], [-3.777, 5.341, -1.888], [0.0, 6.231, -1.888], [1.259, 1.78, -1.888], [0.0, 9.792, -1.888], [-1.259, 5.341, -1.888], [2.518, 6.231, -1.888], [0.0, 0.0, -0.629], [-1.259, 8.011, -0.629], [0.0, 3.561, -0.629], [3.777, 4.451, -0.629], [-2.518, 3.561, -0.629], [1.259, 4.451, -0.629], [-2.518, 7.121, -0.629], [1.259, 8.011, -0.629], [2.518, 3.561, -0.629], [1.259, 0.89, -0.629], [0.0, 7.121, -0.629], [-1.259, 4.451, -0.629], [1.259, 1.78, 0.629], [0.0, 9.792, 0.629], [1.259, 5.341, 0.629], [0.0, 2.67, 0.629], [-1.259, 5.341, 0.629], [2.518, 6.231, 0.629], [-1.259, 8.902, 0.629], [-2.518, 6.231, 0.629], [-1.259, 1.78, 0.629], [2.518, 2.67, 0.629], [-3.777, 5.341, 0.629], [0.0, 6.231, 0.629], [2.518, 3.561, 1.888], [1.259, 0.89, 1.888], [-2.518, 3.561, 1.888], [1.259, 4.451, 1.888], [0.0, 7.121, 1.888], [-1.259, 4.451, 1.888], [0.0, 0.0, 1.888], [-1.259, 8.011, 1.888], [0.0, 3.561, 1.888], [3.777, 4.451, 1.888], [-2.518, 7.121, 1.888], [1.259, 8.011, 1.888], [-1.259, 1.78, 3.147], [2.518, 2.67, 3.147], [-1.259, 5.341, 3.147], [2.518, 6.231, 3.147], [-3.777, 5.341, 3.147], [0.0, 6.231, 3.147], [1.259, 1.78, 3.147], [0.0, 9.792, 3.147], [1.259, 5.341, 3.147], [0.0, 2.67, 3.147], [-1.259, 8.902, 3.147], [-2.518, 6.231, 3.147], [-0.002, 7.119, 4.408], [-2.519, 7.118, 4.407], [0.007, 3.561, 4.405], [0.003, -0.002, 4.408], [-2.515, 3.559, 4.408], [-1.254, 4.45, 4.406], [1.266, 4.454, 4.409], [2.522, 3.557, 4.409], [3.78, 4.452, 4.407], [-3.775, 8.014, 4.408], [1.259, 8.009, 4.405], [-1.261, 8.013, 4.406], [-2.512, 6.227, 5.666], [-1.254, 5.344, 5.665], [0.002, 6.229, 5.67], [0.002, 2.669, 5.664], [1.26, 5.344, 5.672], [-1.256, 1.785, 5.667], [-1.256, 8.907, 5.665], [2.52, 2.666, 5.668], [2.519, 6.228, 5.67], [-3.769, 5.344, 5.662], [1.26, 1.785, 5.667], [0.006, 9.785, 5.664], [0.002, 7.146, 6.894], [3.778, 4.429, 6.891], [1.263, 4.426, 6.896], [-2.519, 7.144, 6.89], [-1.258, 7.992, 6.892], [-2.51, 3.588, 6.892], [-1.249, 4.433, 6.894], [1.263, 7.993, 6.891], [0.006, 3.577, 6.896], [2.521, 3.577, 6.898], [-3.775, 7.995, 6.895], [0.002, 0.022, 6.889], [-2.532, 6.54, 7.81], [2.522, 2.986, 7.818], [-1.256, 8.585, 7.817], [0.004, 6.55, 7.821], [1.273, 1.48, 7.813], [1.266, 8.584, 7.811], [-1.25, 5.025, 7.816], [0.005, 2.989, 7.82], [3.775, 5.02, 7.82], [1.256, 5.015, 7.827], [2.532, 6.555, 7.821], [-0.001, 10.109, 7.812], [0.182, 1.093, 10.751], [1.872, 5.847, 10.724], [-1.481, 7.034, 10.749], [2.699, 2.877, 10.893], [1.044, 8.809, 10.897], [-0.64, 4.065, 10.901], [-3.159, 7.627, 13.206], [3.554, 5.257, 13.203], [0.201, 6.437, 13.199], [-0.642, 9.404, 13.317], [1.038, 3.472, 13.321], [-2.32, 4.654, 13.32], [1.034, 8.816, 15.839], [-0.644, 4.068, 15.841], [2.713, 2.88, 15.84], [-1.486, 7.034, 15.806], [1.87, 5.848, 15.812], [0.191, 1.1, 15.812], [0.193, 6.448, 18.313], [3.55, 5.26, 18.318], [-3.159, 7.632, 18.315], [-2.324, 4.666, 18.348], [1.032, 3.477, 18.348], [-0.647, 9.408, 18.348]]}, "structure_relaxed_in_r2scan": {"lattice_angstrom": [[5.035, 3.561, 0.0], [-5.035, 7.121, 0.0], [-2.358, 3.235, 35.39]], "species": ["Y", "Y", "Y", "Zn", "Zn", "Zn", "Zn", "Zn", "Zn", "Y", "Y", "Y", "H", "H", "H", "H", "H", "H", "H", "H", "H", "H", "H", "H", "C", "C", "C", "C", "C", "C", "C", "C", "C", "C", "C", "C", "C", "C", "C", "C", "C", "C", "C", "C", "C", "C", "C", "C", "C", "C", "C", "C", "C", "C", "C", "C", "C", "C", "C", "C", "C", "C", "C", "C", "C", "C", "C", "C", "C", "C", "C", "C", "C", "C", "C", "C", "C", "C", "C", "C", "C", "C", "C", "C", "C", "C", "C", "C", "C", "C", "C", "C", "C", "C", "C", "C", "C", "C", "C", "C", "C", "C", "C", "C", "C", "C", "C", "C", "C", "C", "C", "C", "C", "C", "C", "C", "C", "C", "C", "C", "C", "C", "C", "C", "C", "C", "C", "C", "C", "C", "C", "C", "C", "C", "C", "C", "C", "C", "C", "C", "C", "C", "C", "C", "C", "C", "C", "C", "C", "C", "C", "C", "C", "C", "C", "C", "C", "C", "C", "C", "C", "C", "C", "C", "C", "C", "C", "C", "C", "C", "C", "C", "C", "C", "C", "C", "C", "C", "C", "C", "H", "H", "H", "H", "H", "H", "H", "H", "H", "H", "H", "H", "Y", "Y", "Y", "Zn", "Zn", "Zn", "Zn", "Zn", "Zn", "Y", "Y", "Y", "Zn", "Zn", "Zn", "Y", "Y", "Y", "Zn", "Zn", "Zn", "Y", "Y", "Y"], "cartesian_positions_angstrom": [[-2.477, 4.996, -14.539], [-0.813, 9.72, -14.551], [0.884, 3.815, -14.561], [3.387, 5.591, -14.558], [0.027, 6.775, -14.526], [-3.308, 7.944, -14.537], [0.859, 9.151, -12.083], [-0.793, 4.407, -12.086], [2.554, 3.207, -12.089], [1.712, 6.182, -12.111], [-1.648, 7.361, -12.053], [0.032, 1.442, -12.17], [1.261, 8.583, -9.074], [1.259, 5.012, -9.076], [0.005, 2.998, -9.079], [0.015, 6.548, -9.076], [-1.245, 8.595, -9.074], [-1.244, 5.014, -9.077], [0.024, 10.11, -9.065], [-2.525, 6.542, -9.079], [2.52, 2.997, -9.076], [2.532, 6.55, -9.07], [1.272, 1.459, -9.07], [3.778, 5.015, -9.069], [1.266, 7.994, -8.152], [-1.25, 7.994, -8.156], [-2.511, 7.14, -8.159], [0.007, 3.576, -8.151], [1.265, 4.426, -8.15], [0.013, 0.018, -8.143], [-1.25, 4.432, -8.152], [-3.766, 7.994, -8.143], [0.01, 7.142, -8.153], [2.524, 3.577, -8.148], [-2.511, 3.583, -8.147], [3.784, 4.426, -8.145], [-3.771, 5.344, -6.924], [-1.253, 8.903, -6.925], [-1.251, 5.346, -6.925], [1.262, 5.343, -6.927], [0.006, 2.667, -6.919], [-1.253, 1.782, -6.924], [-2.512, 6.228, -6.928], [2.522, 6.226, -6.923], [0.007, 9.789, -6.918], [1.264, 1.784, -6.916], [0.007, 6.231, -6.923], [2.523, 2.668, -6.919], [-1.256, 8.013, -5.663], [-1.258, 4.453, -5.665], [-3.771, 8.011, -5.661], [1.263, 4.451, -5.665], [-2.516, 3.559, -5.664], [1.266, 8.017, -5.663], [-2.513, 7.117, -5.665], [-5.03, 7.12, -5.657], [3.782, 4.452, -5.664], [0.002, 3.561, -5.661], [2.523, 3.561, -5.661], [0.007, 7.124, -5.663], [-3.772, 5.34, -4.402], [1.261, 1.78, -4.403], [2.52, 2.674, -4.404], [2.522, 6.233, -4.405], [-1.253, 5.341, -4.406], [0.005, 6.236, -4.405], [-1.256, 8.902, -4.405], [1.263, 5.342, -4.406], [-2.513, 6.233, -4.405], [0.002, 2.672, -4.404], [-1.256, 1.778, -4.407], [0.005, 9.793, -4.401], [-2.518, 7.121, -3.147], [1.259, 8.011, -3.147], [2.518, 3.561, -3.147], [-3.777, 8.011, -3.147], [0.0, 3.561, -3.147], [3.777, 4.451, -3.147], [0.0, 7.121, -3.147], [-1.259, 4.451, -3.147], [0.0, 0.0, -3.147], [-1.259, 8.011, -3.147], [-2.518, 3.561, -3.147], [1.259, 4.451, -3.147], [-1.259, 8.902, -1.888], [-2.518, 6.231, -1.888], [3.777, 5.341, -1.888], [2.518, 2.67, -1.888], [1.259, 5.341, -1.888], [0.0, 2.67, -1.888], [-3.777, 5.341, -1.888], [0.0, 6.231, -1.888], [1.259, 1.78, -1.888], [0.0, 9.792, -1.888], [-1.259, 5.341, -1.888], [2.518, 6.231, -1.888], [0.0, 0.0, -0.629], [-1.259, 8.011, -0.629], [0.0, 3.561, -0.629], [3.777, 4.451, -0.629], [-2.518, 3.561, -0.629], [1.259, 4.451, -0.629], [-2.518, 7.121, -0.629], [1.259, 8.011, -0.629], [2.518, 3.561, -0.629], [1.259, 0.89, -0.629], [0.0, 7.121, -0.629], [-1.259, 4.451, -0.629], [1.259, 1.78, 0.629], [0.0, 9.792, 0.629], [1.259, 5.341, 0.629], [0.0, 2.67, 0.629], [-1.259, 5.341, 0.629], [2.518, 6.231, 0.629], [-1.259, 8.902, 0.629], [-2.518, 6.231, 0.629], [-1.259, 1.78, 0.629], [2.518, 2.67, 0.629], [-3.777, 5.341, 0.629], [0.0, 6.231, 0.629], [2.518, 3.561, 1.888], [1.259, 0.89, 1.888], [-2.518, 3.561, 1.888], [1.259, 4.451, 1.888], [0.0, 7.121, 1.888], [-1.259, 4.451, 1.888], [0.0, 0.0, 1.888], [-1.259, 8.011, 1.888], [0.0, 3.561, 1.888], [3.777, 4.451, 1.888], [-2.518, 7.121, 1.888], [1.259, 8.011, 1.888], [-1.259, 1.78, 3.147], [2.518, 2.67, 3.147], [-1.259, 5.341, 3.147], [2.518, 6.231, 3.147], [-3.777, 5.341, 3.147], [0.0, 6.231, 3.147], [1.259, 1.78, 3.147], [0.0, 9.792, 3.147], [1.259, 5.341, 3.147], [0.0, 2.67, 3.147], [-1.259, 8.902, 3.147], [-2.518, 6.231, 3.147], [-0.002, 7.123, 4.403], [-2.524, 7.123, 4.403], [0.004, 3.565, 4.402], [-0.0, 0.001, 4.407], [-2.516, 3.56, 4.407], [-1.258, 4.453, 4.404], [1.265, 4.452, 4.405], [2.519, 3.556, 4.407], [3.776, 4.448, 4.402], [-3.781, 8.012, 4.406], [1.26, 8.011, 4.402], [-1.263, 8.01, 4.403], [-2.518, 6.233, 5.666], [-1.263, 5.345, 5.664], [-0.005, 6.229, 5.663], [-0.001, 2.671, 5.663], [1.256, 5.347, 5.664], [-1.257, 1.785, 5.662], [-1.259, 8.904, 5.664], [2.516, 2.668, 5.67], [2.517, 6.228, 5.668], [-3.775, 5.345, 5.663], [1.257, 1.785, 5.668], [0.0, 9.79, 5.669], [-0.001, 7.145, 6.888], [3.775, 4.432, 6.892], [1.26, 4.43, 6.89], [-2.52, 7.142, 6.901], [-1.262, 7.994, 6.895], [-2.52, 3.587, 6.89], [-1.258, 4.434, 6.894], [1.257, 7.997, 6.893], [-0.001, 3.582, 6.89], [2.52, 3.584, 6.896], [-3.777, 7.998, 6.906], [0.002, 0.026, 6.901], [-2.525, 6.538, 7.819], [2.52, 2.999, 7.819], [-1.258, 8.594, 7.812], [0.006, 6.55, 7.812], [1.269, 1.485, 7.82], [1.263, 8.585, 7.815], [-1.253, 5.014, 7.822], [-0.005, 3.002, 7.818], [3.753, 5.033, 7.812], [1.254, 5.021, 7.816], [2.527, 6.561, 7.818], [-0.002, 10.109, 7.817], [0.194, 1.094, 10.77], [1.875, 5.846, 10.787], [-1.482, 7.033, 10.782], [2.711, 2.874, 10.812], [1.036, 8.815, 10.812], [-0.644, 4.065, 10.814], [-3.164, 7.628, 13.231], [3.559, 5.254, 13.239], [0.192, 6.441, 13.243], [-0.644, 9.407, 13.271], [1.036, 3.477, 13.269], [-2.324, 4.659, 13.27], [1.033, 8.813, 15.764], [-0.645, 4.07, 15.759], [2.716, 2.882, 15.757], [-1.487, 7.035, 15.774], [1.877, 5.85, 15.775], [0.198, 1.1, 15.768], [0.198, 6.447, 18.344], [3.554, 5.259, 18.354], [-3.163, 7.63, 18.352], [-2.32, 4.662, 18.348], [1.035, 3.474, 18.326], [-0.646, 9.419, 18.335]]}}], "run_times": ["structure search with the learned potential PET-MAD, 3 runs (140 to 216 atoms): 775 to 1,327 s each on 16 vCPUs (AMD EPYC, Intel Xeon).", "r²SCAN relaxation in our DFT code, 2 runs (160 to 216 atoms): 158 to 227 s each on 16 vCPUs (Intel Xeon).", "r²SCAN single point in our DFT code, 2 runs (160 to 216 atoms): 721 to 768 s each on 16 vCPUs (Intel Xeon)."]}